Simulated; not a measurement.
{"material": "amorphous Sn₅₅Mg₂₉In₁₆ oxide", "family": "amorphous oxide semiconductors", "design": {"base": "Sn", "second": "Mg", "second_percent": 29, "third": "In", "third_percent": 16, "fourth": null, "fourth_percent": 0}, "nominal_atomic_percent": {"In": 6.08, "Mg": 11.03, "O": 61.98, "Sn": 20.91}, "method": "One cell of this glass, which learned potentials quenched from the melt and DFT then relaxed. One cell's values scatter about the glass's. Springs kept the hot anions from pairing. So fast a quench leaves more disorder than a real glass has, and the composition may really crystallise or unmix. VASP then calculated the cells in r²SCAN+rVV10 at one k-point, without spin. A cell counts as relaxed if no force is over 0.15 eV/Å. A learned potential proposes how the ions follow a strain or a field, and directions in which it slides are pinned. That can leave one cell's modulus a fifth too high. The moduli are Voigt's averages, an upper bound. Neighbours are counted within 1.32 times the cation's usual distance to its three nearest anions, and their means are over the cations. The mean bond length averages each kind of bond's median. The formation energy is from the elements' crystals and molecules, whose runs had their own cutoff and k-meshes, with no correction. The electrons' responses are plain r²SCAN's. The spectrum is of independent electrons on a finer mesh, with the empty bands raised by HSE06's shift. Tauc's line is fitted where α is 30,000 to 200,000 per cm, and no gap is given where it ends well below the cells' lowest transitions. The index is at 633 nm, from ε∞ in a finite field, with that spectrum's dispersion.", "check_against_measurements": {"summary": "Against measurements on dense films and bulk glasses of oxides and oxynitrides, this method's mean error, and its root-mean-square error in a change, were: density 1% low and 5% (45 cases); Young's modulus 18% low and 21% (29 cases); index 1% high and 3% (34 cases); dielectric constant κ 3% low and 37% (76 cases); Tauc gap 13% low and 23% (31 cases, and 1 with no value). Over amorphous materials of all sorts, they were 1% high and 2% for 50 bond lengths, and 1% high and 13% for 53 coordination numbers. No formation energy or thermal conductivity was compared.", "properties": {"density": {"bar": "met", "least_change_taken_as_resolved": "12%"}, "Young's modulus": {"bar": "missed, with an error in a change of 21% (23% among films), against a bar of 11% and 64% for predicting no change", "least_change_taken_as_resolved": "26%"}, "refractive index": {"bar": "missed, with an error in a change of 4.1% among films, against a bar of 3.5% and 19% for predicting no change", "least_change_taken_as_resolved": "7%"}, "dielectric constant κ": {"bar": "missed, with an error in a change of 37% (45% among films), against a bar of 15% and 90% for predicting no change", "least_change_taken_as_resolved": "57%"}, "mean bond length": {"bar": "missed, with an error in a change of 2.7% among films, against a bar of 2% and 22% for predicting no change", "least_change_taken_as_resolved": "4%"}, "mean coordination number": {"bar": "missed, with an error in a change of 13% (15% among films), against a bar of 10% and 69% for predicting no change", "least_change_taken_as_resolved": "17%"}}}, "atoms_in_the_cell": {"In": 6, "Mg": 11, "O": 62, "Sn": 21}, "density_g_per_cm3": 5.973, "youngs_modulus_gpa": 139.135, "mean_coordination": 5.605, "mean_bond_length_angstrom": 2.087, "formation_energy_ev_per_atom": -2.036, "bulk_modulus_gpa": 117.07, "shear_modulus_gpa": 53.434, "failures": [], "structure_from_the_learned_potential": {"cubic_cell_side_angstrom": 10.742, "positions_angstrom": {"In": [[8.925, 10.145, 4.039], [6.508, 7.87, 5.066], [7.988, 9.321, 0.35], [8.662, 2.839, 5.388], [10.422, 7.698, 2.532], [0.734, 9.334, 9.738]], "Mg": [[8.652, 0.785, 9.092], [2.159, 5.865, 0.708], [3.46, 0.703, 9.367], [3.639, 8.65, 10.623], [6.497, 2.214, 2.73], [8.516, 4.595, 2.591], [9.272, 8.816, 7.75], [9.508, 3.671, 8.433], [3.149, 7.482, 3.429], [4.651, 5.352, 9.614], [0.992, 2.739, 0.695]], "O": [[3.032, 6.462, 7.203], [0.247, 0.916, 1.088], [6.6, 0.376, 3.347], [7.507, 9.92, 8.905], [1.544, 9.523, 7.224], [7.356, 7.276, 0.152], [0.658, 4.635, 7.554], [9.949, 9.989, 6.008], [9.376, 6.099, 1.713], [7.963, 2.539, 9.095], [2.755, 2.309, 10.474], [2.676, 8.331, 5.158], [5.159, 8.966, 6.413], [4.896, 3.9, 5.668], [2.672, 5.042, 9.624], [1.409, 5.673, 5.081], [5.482, 8.211, 3.229], [10.241, 10.549, 8.59], [1.992, 1.372, 8.122], [5.176, 3.915, 0.243], [5.939, 4.291, 8.295], [5.709, 9.169, 0.718], [0.453, 9.635, 3.4], [10.386, 3.464, 2.021], [4.008, 5.859, 4.189], [9.502, 8.329, 9.791], [7.703, 2.993, 1.344], [2.224, 3.358, 4.588], [1.409, 0.56, 5.236], [4.769, 3.089, 3.125], [9.927, 4.566, 4.311], [2.262, 7.938, 9.207], [7.69, 7.7, 7.215], [6.837, 1.789, 6.239], [5.632, 6.829, 8.611], [6.574, 5.941, 5.553], [10.672, 7.227, 7.361], [4.157, 6.742, 0.568], [7.354, 3.557, 3.948], [0.14, 3.091, 9.732], [8.598, 8.932, 2.386], [4.246, 1.244, 6.191], [3.278, 9.129, 2.076], [1.495, 6.451, 2.545], [10.178, 7.522, 4.711], [3.291, 3.628, 7.432], [5.279, 1.297, 1.137], [9.865, 2.164, 6.945], [2.238, 4.073, 1.679], [6.648, 5.674, 2.557], [0.664, 8.734, 0.983], [9.133, 1.424, 3.681], [4.22, 10.667, 4.118], [7.378, 9.695, 5.39], [8.499, 5.319, 9.136], [2.452, 10.306, 10.6], [8.263, 0.623, 0.361], [4.319, 9.443, 8.786], [0.454, 6.102, 10.33], [2.64, 1.309, 2.474], [5.197, 1.655, 8.989], [8.713, 4.69, 6.676]], "Sn": [[5.052, 10.197, 2.327], [2.982, 1.511, 4.522], [5.698, 4.744, 4.069], [10.314, 5.801, 5.931], [5.853, 0.257, 5.331], [1.878, 3.274, 8.802], [3.257, 8.489, 7.202], [5.216, 2.72, 7.27], [1.367, 6.269, 8.542], [7.164, 5.735, 7.615], [6.15, 8.709, 8.26], [3.109, 4.907, 5.82], [9.245, 6.456, 10.519], [3.826, 2.808, 1.363], [1.625, 10.334, 1.775], [6.495, 2.52, 10.369], [0.477, 0.698, 7.032], [5.891, 7.158, 1.49], [9.3, 1.75, 1.701], [0.833, 9.013, 5.292], [1.014, 4.548, 3.308]]}}, "structure_relaxed_by_dft": {"cubic_cell_side_angstrom": 10.728, "positions_angstrom": {"In": [[8.923, 10.129, 4.033], [6.503, 7.86, 5.046], [7.975, 9.321, 0.34], [8.656, 2.828, 5.374], [10.407, 7.687, 2.524], [0.735, 9.331, 9.727]], "Mg": [[8.646, 0.8, 9.065], [2.154, 5.86, 0.709], [3.46, 0.695, 9.352], [3.641, 8.638, 10.61], [6.49, 2.208, 2.725], [8.503, 4.59, 2.59], [9.255, 8.816, 7.735], [9.499, 3.674, 8.415], [3.153, 7.48, 3.428], [4.637, 5.352, 9.603], [0.994, 2.723, 0.702]], "O": [[3.041, 6.453, 7.197], [0.243, 0.903, 1.095], [6.599, 0.371, 3.344], [7.504, 9.921, 8.883], [1.553, 9.519, 7.215], [7.343, 7.266, 0.14], [0.635, 4.634, 7.552], [9.934, 9.97, 6.002], [9.366, 6.084, 1.708], [7.953, 2.553, 9.078], [2.751, 2.302, 10.462], [2.673, 8.317, 5.159], [5.156, 8.955, 6.397], [4.891, 3.886, 5.663], [2.661, 5.032, 9.617], [1.404, 5.672, 5.083], [5.482, 8.208, 3.219], [10.229, 10.542, 8.577], [1.989, 1.365, 8.116], [5.166, 3.915, 0.243], [5.918, 4.289, 8.292], [5.701, 9.161, 0.704], [0.466, 9.601, 3.412], [10.379, 3.455, 2.022], [3.999, 5.851, 4.182], [9.489, 8.326, 9.771], [7.691, 3.002, 1.341], [2.216, 3.359, 4.583], [1.402, 0.573, 5.222], [4.758, 3.073, 3.133], [9.916, 4.549, 4.305], [2.268, 7.934, 9.198], [7.684, 7.688, 7.215], [6.835, 1.78, 6.236], [5.616, 6.824, 8.601], [6.549, 5.937, 5.555], [10.685, 7.244, 7.327], [4.148, 6.726, 0.565], [7.343, 3.548, 3.94], [0.128, 3.073, 9.728], [8.588, 8.927, 2.369], [4.239, 1.235, 6.192], [3.278, 9.111, 2.079], [1.492, 6.444, 2.544], [10.129, 7.496, 4.704], [3.274, 3.618, 7.419], [5.278, 1.296, 1.138], [9.86, 2.166, 6.935], [2.235, 4.068, 1.68], [6.64, 5.669, 2.559], [0.665, 8.72, 0.979], [9.127, 1.419, 3.678], [4.218, 10.652, 4.113], [7.38, 9.68, 5.389], [8.493, 5.319, 9.111], [2.46, 10.293, 10.596], [8.241, 0.639, 0.351], [4.316, 9.442, 8.772], [0.45, 6.102, 10.314], [2.635, 1.307, 2.47], [5.195, 1.647, 8.983], [8.692, 4.682, 6.66]], "Sn": [[5.048, 10.186, 2.319], [2.98, 1.512, 4.515], [5.691, 4.734, 4.068], [10.295, 5.783, 5.929], [5.85, 0.251, 5.33], [1.87, 3.264, 8.798], [3.26, 8.481, 7.193], [5.209, 2.712, 7.264], [1.369, 6.267, 8.532], [7.147, 5.726, 7.602], [6.147, 8.701, 8.25], [3.104, 4.898, 5.815], [9.229, 6.456, 10.501], [3.822, 2.809, 1.363], [1.625, 10.316, 1.784], [6.49, 2.516, 10.359], [0.482, 0.693, 7.016], [5.887, 7.147, 1.483], [9.287, 1.753, 1.697], [0.815, 8.957, 5.308], [1.013, 4.545, 3.304]]}}, "run_times": ["melt and quench on the learned potential PET-MAD-S 1.6 (with VASP's single points, to correct its pressure), 6 runs (100 atoms): 2,274 to 4,417 s each on 16 vCPUs (Intel Xeon).", "r²SCAN+rVV10 relaxation in VASP, 6 runs (100 atoms): 350 to 2,162 s each on 16 vCPUs (AMD EPYC, Intel Xeon).", "r²SCAN response to a field in VASP, 4 runs (100 atoms): 1,896 to 3,304 s each on 16 vCPUs (AMD EPYC).", "r²SCAN+rVV10 force constants in VASP, 4 runs (100 atoms): 856 to 1,316 s each on 16 vCPUs (AMD EPYC).", "r²SCAN+rVV10 elastic constants in VASP, 6 runs (100 atoms): 987 to 2,196 s each on 16 vCPUs (AMD EPYC, Intel Xeon).", "HSE06 levels in VASP, 4 runs (100 atoms): 281 to 287 s each on 16 vCPUs (AMD EPYC).", "r²SCAN optical spectrum in VASP, 4 runs (100 atoms): 1,324 to 2,409 s each on 16 vCPUs (AMD EPYC)."]}